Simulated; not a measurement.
{"formula": "RbK2LiH4", "space_group": "Cmcm", "property": "spin–orbit splittings at the band edges", "method": {"name": "r²SCAN with spin–orbit coupling", "program": "dft", "known_error": "In our tests on 11 semiconductors with no atom heavier than tellurium, r²SCAN's split-off energies were typically 5% under the measured ones (in Carrier and Wei, arXiv:cond-mat/0403409), while its gaps are usually too narrow, and its spin splittings have had only one test against measurement (Sakano et al., arXiv:1205.3005)."}, "notes": ["The bands, and so the gap, were made self-consistent with spin–orbit coupling, with no atom moved.", "The crystal has an inversion, which with time reversal keeps every level twofold, so no band's spins are split.", "Coordinates of k are in the reciprocal axes of the conventional cell.", "The remaining notes are on the crystal's structure and ground state.", "The gap in r²SCAN is typically 20 to 30% too narrow, by our tests."], "structure": {"cell": {"a": 3.847, "b": 12.995, "c": 13.207}, "sites": [["Rb", "4c", 0, 0.0993, 0.25], ["K", "8f", 0, 0.3651, 0.0459], ["Li", "4c", 0, 0.819, 0.25], ["H", "4a", 0, 0, 0], ["H", "4c", 0, 0.3992, 0.25], ["H", "8f", 0, 0.2635, 0.6349]], "relaxed_in": "r²SCAN", "starting_structure": "a calculated one from the Alexandria database"}, "values": {"r²SCAN_gap_without_the_coupling_eV": 3.77, "r²SCAN_gap_with_the_coupling_eV": 3.77, "valence_top_at": "near k = (0.48, 0.73, 0)", "conduction_bottom_at": "near k = (0.41, 0.99, 0)", "valence_spin_splitting_meV": 0, "valence_spin_splitting_coefficient_α_eV_Å": 0, "conduction_spin_splitting_meV": 0, "conduction_spin_splitting_coefficient_α_eV_Å": 0}, "ground_state": {"method": "r²SCAN", "program": "dft", "energy_above_hull_meV_per_atom": 35, "magnetic_order": "none"}, "notes_on_the_results": {"notes": ["Without the coupling, neither edge is a threefold level that lies clear of the other bands, so no split-off energy is given."]}, "run_times": {"this_property": ["r²SCAN+SOC single point with band energies (16 atoms, 40 k-points, with a search for the band edges over many further k-points): 16 s on 16 vCPUs (Intel Xeon)."]}}